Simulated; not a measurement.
{"formula": "Ti3Mn2Au", "space_group": "P4/mmm", "property": "magnetocrystalline anisotropy and orbital moments", "method": {"name": "r²SCAN with spin–orbit coupling, in the projected form, by second variation, summed by tetrahedra", "program": "dft", "known_error": "On 20 ferromagnetic metals in our tests, given their measured structures and orders, it had the measured easy direction for 16 and the anisotropy constant within a factor of two for 10, but another order can reverse its sign. r²SCAN has no unique form for spins that can tilt. On 60 random magnets with small cells, in the DFT code but with smearing, older PAW data and coarser k-meshes, the spin–orbit part in its multicollinear form, which we trust less, differed from the projected form's by a median of 21%, and had the other sign for 6. In the projected form, second variation came within 10% of self-consistent runs for 56 of the 58 of those that had both."}, "notes": ["With so heavy an element, second variation can be a third off a self-consistent result.", "The anisotropy is for 0 K, and includes the dipolar energy. We haven't tested the orbital moments against measurements.", "An element's sites are numbered as they come in the structure.", "The remaining notes are on the crystal's structure and ground state.", "r²SCAN can give a metal moments that are too large, or that the real one lacks, and can choose the wrong order."], "structure": {"cell": {"a": 3.036, "c": 10.021}, "sites": [["Ti", "1a", 0, 0, 0], ["Ti", "2g", 0, 0, 0.313], ["Mn", "2h", 0.5, 0.5, 0.1548], ["Au", "1d", 0.5, 0.5, 0.5]], "relaxed_in": "r²SCAN", "starting_structure": "a calculated one from the Open Quantum Materials Database"}, "values": {"anisotropy_constant_MJ_per_m3": -1.32, "anisotropy_energy_meV_per_magnetic_atom": -0.38, "easy_plane_at_right_angles_to": "c", "direction_is_clear_of_the_k_point_error": true, "orbital_moments_μB": {"spins along c": {"Ti1": -0.012, "Ti2": 0.005, "Mn": 0.009}, "spins along a": {"Ti1": -0.014, "Ti2": -0.004, "Mn": 0.012}}}, "ground_state": {"method": "r²SCAN", "program": "dft", "energy_above_hull_meV_per_atom": null, "magnetic_order": "antiferromagnetic"}, "notes_on_the_results": {"notes": ["In the calculated order, spins are parallel out to 6.82 Å, and opposed in all of the Mn–Mn pairs at 6.92 Å and in none at 7.46 Å. The real crystal's pattern can be another.", "Spin–orbit coupling is added to the collinear state by second variation. In r²SCAN the spin moments within atomic spheres are Ti1 ±1.08, Ti2 ±0.80, Mn ±2.80 μB. The magnetic atoms are taken to be those of Mn.", "The spins lie in the plane at right angles to c. Along c they cost 0.379 meV per magnetic atom more, so K = −1.32 MJ/m³, to within about 0.24 from the k-points and how they are summed.", "In meV per magnetic atom, the energy along a less that along c is made of −0.196 from spin–orbit coupling in second variation with smearing, −0.139 from removing the smearing and −0.044 from the dipolar fields between the atoms (without a sample's shape). Half the change in each element's spin–orbit energy is Ti −0.006, Mn −0.009, Au −0.155. That splits what two elements cause together equally between them, and would add up to the first part if second order were exact. The shares leave out what removing the smearing adds, so they are at best a rough guide to which element causes the anisotropy.", "Orbital moments are means over a site's atoms, projected on orthogonalised (Löwdin) atomic orbitals, in second variation, and positive where parallel to the atom's spin.", "The dipolar part is summed over the spin density of the run without spin–orbit coupling. It leaves out each atom's field on itself, taking an atom to be all the points that lie nearest to it. With touching spheres as the atoms, it would be −0.045 meV per magnetic atom, in place of −0.044.", "In its projected form, r²SCAN sees the spin density only along the direction that is being tested, so a tilt of the spins away from that direction has no exchange field.", "The finest k-mesh has 5,292 points. The directions' energies are summed on it by tetrahedra, which have no smearing but converge more slowly with the k-mesh. The density, the spin and orbital moments and the elements' shares have a Gaussian smearing of 0.1 eV. The PAW data and the cutoff, of 528 eV, are the defaults of the DFT code.", "The remaining notes are on the crystal's structure and ground state.", "The energy above the hull isn't given."]}, "run_times": {"this_property": ["r²SCAN single point (12 atoms, 196 k-points, spin-polarised): 39 s on 4 vCPUs (Intel Xeon).", "NumPy and SciPy, dipolar sum over the spin density: 9 s on 4 vCPUs (Intel Xeon).", "r²SCAN single point with force-theorem magnetic anisotropy, continued from the converged state, 3 runs (12 atoms, 196 k-points, spin-polarised): from 67 s to 7.5 min (5,292-point k-mesh for the non-self-consistent bands) on 4 vCPUs (Intel Xeon), summing to 13 min.", "Together these used 55 vCPU-minutes."]}}